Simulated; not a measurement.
{"formula": "CuInIBr3", "space_group": "P1", "property": "effective masses", "method": {"name": "r²SCAN+rVV10 without spin–orbit coupling or phonons, as the bare bands' conductivity masses, averaged over each edge's carriers at 300 K", "program": "The DFT code and BoltzTraP2 26.3.1"}, "notes": ["A carrier's mass is the harmonic mean over directions.", "The distance to the next band is the least at one k-point, among the states within 0.1 eV of the edge.", "Spin–orbit coupling on its heavy atoms can change the masses markedly.", "The remaining notes are on the crystal's structure and ground state.", "r²SCAN binds monovalent Cu in halides too weakly against divalent Cu and the metal, by 0.3 to 0.5 eV for each Cu atom in our tests against measurement. So it makes the real CuCl, CuBr and CuI unstable, and halides with less Cu too stable.", "r²SCAN+rVV10 puts Cu's and Ag's filled d levels too high, so such a compound's gap is typically 1 to 2 eV too narrow, and can close."], "caution": "Some of these results are doubtful; see the notes after them.", "structure": {"cell": {"a": 5.758, "b": 5.817, "c": 6.942, "alpha": 66.6, "beta": 65.55, "gamma": 89.65}, "sites": [["Cu", "1a", 0, 0, 0], ["In", "1a", 0.7436, 0.2411, 0.5061], ["I", "1a", 0.1567, 0.6352, 0.2414], ["Br", "1a", 0.3556, 0.3692, 0.7655], ["Br", "1a", 0.617, 0.116, 0.245], ["Br", "1a", 0.871, 0.8623, 0.7626]], "relaxed_in": "r²SCAN+rVV10", "starting_structure": "a calculated one from the Open Quantum Materials Database"}, "values": {"electron_mass_mₑ": 0.41, "electron_masses_by_direction_mₑ": {"at 2° from [110]": 0.34, "at 20° from [1−10]": 0.45, "at 16° from [01−1]": 0.48}, "electron_density_of_states_mass_mₑ": 0.4, "effective_density_of_conduction_states_at_300_K_per_cm3": 6.2e+18, "conduction_bottom_at": "Γ", "distance_to_the_next_conduction_band_eV": 2.26, "hole_mass_mₑ": 3.7, "hole_masses_by_direction_mₑ": {"at 20° from [1−10]": 2.0, "at 22° from c": 4.2, "at 22° from [110]": 12}, "hole_density_of_states_mass_mₑ": 4.6, "effective_density_of_valence_states_at_300_K_per_cm3": 2.5e+20, "valence_top_at": "Γ", "distance_to_the_next_valence_band_eV": 0.01}, "ground_state": {"method": "r²SCAN+rVV10", "program": "dft", "energy_above_hull_meV_per_atom": 61, "magnetic_order": "none"}, "notes_on_the_results": {"notes": ["The gap of these bands, 1.46 eV, is well under HSE06's with spin–orbit coupling, 2.44, so their edges may be other states than the real ones, or have other shapes."], "on_the_method": {"known_error": "We have no test on bands as narrow as its holes', whose masses depend strongly on the functional, and whose real carriers often hop as small polarons."}}, "run_times": {"this_property": ["r²SCAN+rVV10 single point with band energies, 5 runs (6 atoms, 4×4×4 k-mesh): from 9 s (bands at 148 k-points) to 18 s (bands at 320 k-points) on 16 vCPUs (Intel Xeon), summing to 72 s.", "BoltzTraP2, band interpolation and Boltzmann transport (6 atoms, 5 bands, 672 irreducible k-points): 13 s on 4 vCPUs (AMD EPYC).", "Together these used 20 vCPU-minutes."]}}